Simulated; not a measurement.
{"formula": "MoSi2", "space_group": "P6_222", "property": "point defect", "of": {"defect": "N on Si's site"}, "method": {"name": "DD-RSH-CAM supercell at one k-point, with the atoms relaxed from where r²SCAN left them after a search in PBEsol, and corrected for its size, with r²SCAN's changes of energy in a larger supercell of 162 atoms", "program": "VASP 6.6.1, with our DFT code for the band gap and the permittivities, and pydefect 0.10.1 for the correction", "known_error": "Seventeen donors' levels were 0.19 eV from measured ones on average, but the six deeper than 0.1 eV were 0.4 off and the worst 1.7; those tests had no larger supercell and no relaxation in the hybrid."}, "notes": ["Charges from +1 to −3 were calculated, in a supercell of 72 atoms whose images lie 10.3 Å apart. There, at one mean-value k-point, away from Γ, VASP relaxed 30 defect structures with PBEsol, and then, with r²SCAN, the best at each charge that the defect held. A relaxation stops, often at its first step in the second functional, once it is predicted to gain under 4 meV more in the first or 8 meV in the second, and that gain is counted. One that runs out of steps may have up to 50 meV left. The size correction (after Kumagai and Oba) uses a static permittivity of 47 to 55 by axis.", "Only the nearest neighbours are listed, so longer bonds may be left out.", "The remaining notes are on the crystal's structure and ground state.", "A real form can lie above another if it is made at high pressure or temperature. DFT can also misrank two forms, as r²SCAN puts rutile above anatase, and hcp Co above bcc.", "In an intermetallic compound, boride, carbide or silicide of a transition metal, the gap in r²SCAN can be too wide as well as too narrow."], "caution": "Some of these results are doubtful; see the notes after them.", "values": {"host_band_gap_eV": 0.37, "stable_charges": null, "transition_levels": [{"charges": "0/-1", "above_valence_band_eV": null, "below_conduction_band_eV": null}, {"charges": "-1/-3", "above_valence_band_eV": null, "below_conduction_band_eV": null}]}, "structure": {"cell": {"a": 4.584, "c": 6.576}, "sites": [["Mo", "3c", 0.5, 0, 0], ["Si", "6i", 0.1639, 0.3278, 0]], "relaxed_in": "r²SCAN", "starting_structure": "a calculated one from the Materials Project"}, "ground_state": {"method": "r²SCAN", "program": "our DFT code", "energy_above_hull_meV_per_atom": 30, "magnetic_order": "none"}, "notes_on_the_results": {"notes": ["VASP then relaxed the perfect cell and four of the defect's structures in DD-RSH-CAM, on the same lattice. The perfect cell's atoms hardly moved. The valence-band top is the perfect cell's highest level, moved by r²SCAN's step from its k-point to the true top, and the gap of 0.4 eV is DD-RSH-CAM's by our DFT code. DD-RSH-CAM's share of exact exchange falls from 100% at short range to 4% at long range, which is the inverse of the crystal's electronic permittivity, and is half way between at 0.3 Å. Where a band edge is made of d levels whose shell isn't full, DD-RSH-CAM's gap can be far too wide: by 1 to 3 eV in the monoxides from MnO to NiO (Liu et al., 2020, J. Phys.: Condens. Matter 32, 015502). In our tests it is 0.7 eV too wide in TiO₂, whose shell is empty, and in LiCoO₂, whose cobalt has no moment, it is 6.5 eV where HSE06 gives 4.2.", "With r²SCAN, VASP also relaxed the states that are stable or nearly so in a larger supercell, of 162 atoms whose images lie 13.2 Å apart, and corrected them likewise. That changed their energies by −0.01 eV at −1 and +0.03 eV at −3. DD-RSH-CAM wasn't run in that cell, and its energies at those charges are given the same changes.", "As the Fermi level rises through the gap, the defect's charge seems to go from 0 to −1, then −3. (0/−1) isn't settled, and came out shallow: no deeper state of its hole was found, and a hydrogen-like model with a calculated band mass of 0.49 free-electron masses binds it by under 0.01 eV. (−1/−3) isn't settled: at a charge of −2, its hole might trap itself in so polar a crystal, and no distortion that would trap it was calculated. Whatever that state's energy, the charges −1 and −3 cross 0.15 eV above the valence-band top and 0.22 eV below the conduction-band bottom. The charge of −1 may not be stable at all, since the state at a charge of −2 may lie lower. No positive state was found to be stable in the gap.", "Counting from the valence-band top, the study from r²SCAN's energies, in HSE06's gap of 0.5 eV, has (0/−1) shallow, under 0.01 eV from the valence-band top by a hydrogen-like model; (−1/−3) unsettled at 0.31 eV. Not all of that study's levels are settled.", "At a charge of −1, it has 2 Si at 1.72 to 2.74 Å and 3 Mo at 2.00 to 2.21 Å, where Si had 5 Si at 2.55 to 2.67 Å and 5 Mo at 2.57 to 2.67 Å, and lies 1.2 Å off the site. At a charge of −3, it has 3 Si at 1.75 to 1.98 Å and 2 Mo at 2.14 to 2.19 Å, where Si had 5 Si at 2.55 to 2.67 Å and 5 Mo at 2.57 to 2.67 Å, and lies 1.6 Å off the site.", "In DD-RSH-CAM some of the charge is in a band at a charge of 0, so that state is left out.", "The defect's own relaxation in DD-RSH-CAM gained 0.01 eV at −1 and 0.01 eV at −3.", "These further numbers aren't settled. A state at a charge of 0 isn't counted, since some of the charge is in a band. A state at a charge of −2 isn't counted, since a carrier is held only weakly or loosely, and a distortion that wasn't calculated might trap it. If they are counted, then by DD-RSH-CAM's own states, at 0, −1, −2 and −3, (0/−1) lies 0.16 eV inside the valence band, the metastable (−2/−3) lies 0.02 eV above the valence-band top and the uncounted state at a charge of −2 misses being stable by 0.13 eV. The energy of so spread a hole depends on the cell. At its one k-point, the perfect crystal's highest filled level lies 0.34 eV below the valence-band top, and the hole gains up to 0.08 eV by exchange with itself.", "The study in r²SCAN has this doubt. By a count of its electrons it could be a donor, but no run at a positive charge gave a state that is counted. r²SCAN's valence band lies above HSE06's, and may cover a donor level. So any level near that band may be wrong, and a positive charge may be stable.", "The remaining notes are on the crystal's structure and ground state.", "The crystal lies 30 meV per atom above another structure of this formula, a measured one (COD 1010282) in space group I4/mmm."]}, "run_times": {"this_property": ["Our DFT code, r²SCAN DFPT permittivity and Born charges with their ground state (9 atoms, 384 k-points, 1,152-point k-mesh for the density and further k-points of its own for the field's response): 22 s on 16 vCPUs (AMD EPYC).", "Our DFT code, RPA@r²SCAN dielectric matrix at one q-point with its ground state (9 atoms, 2×2×2 k-mesh, 1,074 empty bands, 150 eV screening cutoff): 11 s on 16 vCPUs (AMD EPYC).", "Our DFT code, DD-RSH-CAM single point (9 atoms, 144 k-points): 15 s on 16 vCPUs (AMD EPYC).", "Our DFT code, DD-RSH-CAM's screened stand-in single point with band energies, 2 runs (9 atoms, 144 k-points): 20 s (bands at 1 k-point) and 54 s (bands at 5 k-points) on 16 vCPUs (AMD EPYC).", "Our DFT code, r²SCAN single point (9 atoms, 100 k-points): 3 s on 4 vCPUs (Intel Xeon 6975P-C).", "Our DFT code, HSE06 single point with band energies (9 atoms, 144 k-points, bands at 1 k-point): 24 s on 16 vCPUs (AMD EPYC).", "Our DFT code, r²SCAN single point with band energies (9 atoms, 245 k-points, bands at 4 k-points): 6 s on 4 vCPUs (AMD EPYC).", "Our DFT code, r²SCAN DFPT Γ-point phonons, permittivity and Born charges with their ground state (9 atoms, 384 k-points, 1,152-point k-mesh for the density and further k-points of its own for the field's response): 2.8 min on 4 vCPUs (Intel Xeon Platinum 8488C).", "pydefect, finite-size charge corrections, 35 runs: 2 to 4 s each on 4 vCPUs, summing to 80 s.", "Its runs, timed or not, include those on the perfect crystal, and the semilocal search for the defect's structures."]}}